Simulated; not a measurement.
{"material": "Au₂Pb on GaN(000-1)", "family": "contacts to nitride semiconductors", "design": {"semiconductor": "GaN", "face": "(000-1)", "contact": "Au2Pb"}, "name": "Au₂Pb on GaN(000-1)", "semiconductor": "GaN", "semiconductor_face": "(000-1)", "contact": "Au2Pb", "contact_structure": "relaxed from COD 1510457", "contact_space_group": "Fd-3m", "spin": "none, so any magnetic order is left out", "terminating_element": null, "segregated_element": null, "method": "Periodic cells of alternating semiconductor and contact, each with two interfaces and its own orientation of the contact, which takes the strain. The learned potential PET-MAD chose each cell's endings and arrangement. Our DFT code then relaxed all but the semiconductor's middle in r²SCAN (PAW, 480 eV). A barrier joins r²SCAN's Fermi level to the bulk's HSE06 band edges through the electrostatic potential in that middle, with spin–orbit coupling in the valence edge. It is the named face's, and the interface energy is the mean of that face's and the opposite one's. The interface energy is against the bulk semiconductor and the strained contact, whose strain energy is the learned potential's, at the chemical potentials given, which are in the middle of any range that is left free, and against the pure element for any added atoms. That with no reservoir has each cell at the potentials that favour it least, of those that the two crystals allow. A relaxation has settled once its forces are under 0.12 eV/Å and the next step promises under 0.03 eV, or once they are under 0.35 eV/Å and two steps have gained under 0.03 eV.", "check_against_measurements": {"summary": "This method failed its comparison with measurements on such contacts. Against published electron barriers of 13 contacts on GaN and AlN, it was 1.16 eV off (root mean square), though studies of n-type and p-type layers differ by more than that among themselves. Within one study, the difference between two contacts was 1.00 eV off, which is worse than the 0.42 eV of predicting none. AlGaN₂, BN, most compounds and interface energies are unchecked. That comparison came before the search was made to favour stoichiometric faces, and a rerun of most of its cases was still worse than predicting none. The calculated gaps of GaN and AlN are 3.15 and 5.61 eV, against a measured 3.43 (Liu et al., MRS Proceedings) and 6.02 (Physical Review B 82, 075208, 2010). So these values are this method's, and aren't known to be a real contact's.", "properties": {}}, "notes": ["with one cell, the barrier is that of the arrangement found, and another search could give a different one", "on this polar face the barrier is rough, as the potential's slope in the semiconductor's middle is followed in a straight line to the face", "every interface is clean and at 0 K; the search lets the outer 3 to 4 Å of each crystal mix, which for a reactive metal can take up most or all of the contact, as that may be only 11 Å thick", "the search is short and can miss the lowest arrangement, and the barriers have no image lowering or band bending", "the k-mesh is shifted to leave out the zone's centre, so states at a band's very edge aren't sampled; a negative barrier means that the Fermi level lies in the band, and its size is rough", "VASP supplied the band edges' small steps from the k-mesh to the true extrema, and the spin–orbit shift", "in choosing the cells, any more or less N than a stoichiometric face has was priced at whichever end of the semiconductor's range of chemical potentials favours it least", "the search could add or remove outer atoms, so the element that meets the contact needn't be the one that usually ends this face"], "electron_barrier_eV": 2.07, "hole_barrier_eV": 1.08, "hse06_band_gap_eV": 3.15, "interface_energy_J_per_m2": 1.17, "interface_energy_with_no_reservoir_J_per_m2": 1.21, "values_are": "means over the cells", "cells_without_a_result": 0, "barrier_standard_error_eV": 0.27, "barrier_standard_error_is": "from the 0.27 eV by which such a contact's cells usually scatter", "chemical_potentials_against_the_elements_eV": {"Ga": -0.65, "N": -0.65, "Au": -0.04, "Pb": -0.09}, "cells": [{"contact_face": "(111)", "contact_strains_percent": [-2.9, -2.9], "area_angstrom2": 26.4, "formula": "Au13Ga27N27Pb5", "electron_barrier_eV": 2.07, "hole_barrier_eV": 1.08, "interface_energy_J_per_m2": 1.17, "rough_electron_barrier_at_the_opposite_face_eV": 1.02, "k_mesh": [6, 6, 1], "largest_force_eV_per_angstrom": 0.118, "relaxation_settled": true, "thickest_mixed_layer_angstrom": 0.0, "contact_atoms": 18, "contact_atoms_over_3.6_angstrom_from_the_semiconductors": 12, "structure_from_the_learned_potential": {"lattice_angstrom": [[4.783, 2.761, 0.0], [-4.783, 2.761, 0.0], [-0.007, -0.027, 38.049]], "species": ["Pb", "Au", "Pb", "Au", "Au", "Au", "Ga", "Ga", "Ga", "N", "N", "N", "Ga", "Ga", "Ga", "N", "N", "N", "Ga", "Ga", "Ga", "N", "N", "N", "Ga", "Ga", "Ga", "N", "N", "N", "Ga", "Ga", "Ga", "N", "N", "N", "Ga", "Ga", "Ga", "N", "N", "N", "Ga", "Ga", "Ga", "N", "N", "N", "Ga", "Ga", "Ga", "N", "N", "N", "Ga", "Ga", "Ga", "N", "N", "N", "Au", "Au", "Pb", "Au", "Au", "Au", "Pb", "Au", "Pb", "Au", "Au", "Au"], "cartesian_positions_angstrom": [[1.619, 0.943, -16.277], [0.026, 3.692, -15.618], [-1.567, 0.938, -14.865], [0.972, 2.401, -13.15], [-4.117, 2.394, -13.142], [-1.567, 3.515, -13.141], [-1.601, 2.783, -10.705], [1.579, 2.738, -10.704], [-4.756, 2.751, -10.703], [3.19, 3.678, -10.128], [0.001, 3.677, -10.034], [-3.188, 3.677, -10.015], [-1.594, 0.917, -8.111], [0.0, 3.678, -8.072], [1.594, 0.917, -8.064], [1.601, 2.763, -7.47], [-1.593, 2.749, -7.469], [-0.008, -0.001, -7.47], [-1.593, 2.756, -5.502], [-0.003, 0.0, -5.502], [1.598, 2.763, -5.502], [-3.188, 3.68, -4.882], [3.188, 3.68, -4.874], [0.0, 3.68, -4.88], [-3.188, 3.682, -2.917], [3.188, 3.682, -2.917], [0.0, 3.682, -2.917], [-1.594, 2.761, -2.277], [0.0, 0.0, -2.277], [1.594, 2.761, -2.277], [-1.594, 2.761, -0.32], [0.0, 0.0, -0.32], [1.594, 2.761, -0.32], [-3.188, 3.682, 0.32], [3.188, 3.682, 0.32], [0.0, 3.682, 0.32], [-3.188, 3.682, 2.277], [3.188, 3.682, 2.277], [0.0, 3.682, 2.277], [-1.594, 2.761, 2.917], [0.0, 0.0, 2.917], [1.594, 2.761, 2.917], [-1.593, 2.764, 4.872], [0.001, 0.001, 4.872], [1.595, 2.765, 4.872], [-3.189, 3.684, 5.502], [3.189, 3.684, 5.504], [0.0, 3.683, 5.509], [-1.594, 0.924, 7.463], [-3.188, 3.685, 7.458], [0.0, 3.685, 7.469], [-1.598, 2.764, 8.091], [1.596, 2.761, 8.092], [0.002, 0.006, 8.092], [-1.596, 2.768, 10.054], [1.596, 2.762, 10.054], [0.004, 0.007, 10.054], [0.001, 3.686, 10.629], [1.596, 0.925, 10.679], [-1.593, 0.926, 10.653], [-3.187, 3.685, 12.834], [-1.593, 0.928, 12.801], [0.002, 3.687, 12.94], [2.327, 2.336, 15.193], [0.02, 0.836, 15.202], [-2.31, 2.349, 15.21], [0.018, 3.678, 16.974], [3.207, 3.662, 17.604], [-3.171, 3.678, 18.22], [-0.79, 2.303, 20.009], [1.612, 3.67, 20.017], [-0.775, 5.068, 20.035]]}, "structure_relaxed_in_r2scan": {"lattice_angstrom": [[4.783, 2.761, 0.0], [-4.783, 2.761, 0.0], [0.018, -0.022, 38.039]], "species": ["Pb", "Au", "Pb", "Au", "Au", "Au", "Ga", "Ga", "Ga", "N", "N", "N", "Ga", "Ga", "Ga", "N", "N", "N", "Ga", "Ga", "Ga", "N", "N", "N", "Ga", "Ga", "Ga", "N", "N", "N", "Ga", "Ga", "Ga", "N", "N", "N", "Ga", "Ga", "Ga", "N", "N", "N", "Ga", "Ga", "Ga", "N", "N", "N", "Ga", "Ga", "Ga", "N", "N", "N", "Ga", "Ga", "Ga", "N", "N", "N", "Au", "Au", "Pb", "Au", "Au", "Au", "Pb", "Au", "Pb", "Au", "Au", "Au"], "cartesian_positions_angstrom": [[1.613, 0.939, -16.24], [0.014, 3.682, -15.619], [-1.545, 0.929, -14.788], [0.981, 2.427, -13.142], [-4.116, 2.418, -13.132], [-1.569, 3.508, -13.153], [-1.598, 2.789, -10.733], [1.578, 2.748, -10.719], [-4.76, 2.752, -10.715], [3.19, 3.685, -10.128], [-0.0, 3.682, -10.027], [-3.187, 3.683, -10.021], [-1.594, 0.921, -8.131], [-0.0, 3.68, -8.085], [1.595, 0.92, -8.082], [1.603, 2.766, -7.463], [-1.594, 2.75, -7.462], [-0.009, 0.004, -7.463], [-1.594, 2.756, -5.506], [-0.004, 0.001, -5.507], [1.598, 2.764, -5.507], [-3.188, 3.681, -4.877], [3.189, 3.681, -4.869], [0.0, 3.681, -4.876], [-3.188, 3.682, -2.917], [3.188, 3.682, -2.917], [0.0, 3.682, -2.917], [-1.594, 2.761, -2.277], [0.0, 0.0, -2.277], [1.594, 2.761, -2.277], [-1.594, 2.761, -0.32], [0.0, 0.0, -0.32], [1.594, 2.761, -0.32], [-3.188, 3.682, 0.32], [3.188, 3.682, 0.32], [0.0, 3.682, 0.32], [-3.188, 3.682, 2.277], [3.188, 3.682, 2.277], [0.0, 3.682, 2.277], [-1.594, 2.761, 2.917], [0.0, 0.0, 2.917], [1.594, 2.761, 2.917], [-1.592, 2.763, 4.877], [0.001, 0.001, 4.877], [1.595, 2.764, 4.877], [-3.187, 3.683, 5.5], [3.189, 3.683, 5.503], [0.001, 3.684, 5.506], [-1.592, 0.924, 7.466], [-3.186, 3.685, 7.461], [0.002, 3.684, 7.47], [-1.594, 2.765, 8.09], [1.598, 2.761, 8.09], [0.004, 0.005, 8.089], [-1.592, 2.765, 10.06], [1.599, 2.762, 10.06], [0.006, 0.003, 10.057], [0.005, 3.685, 10.642], [1.598, 0.923, 10.667], [-1.589, 0.924, 10.642], [-3.196, 3.686, 12.813], [-1.565, 0.925, 12.788], [0.012, 3.696, 12.952], [2.329, 2.335, 15.161], [0.012, 0.852, 15.196], [-2.329, 2.341, 15.179], [-0.018, 3.672, 17.044], [3.193, 3.646, 17.573], [-3.196, 3.674, 18.268], [-0.812, 2.323, 19.994], [1.609, 3.658, 19.995], [-0.759, 5.092, 20.062]]}}], "run_times": ["structure search with the learned potential PET-MAD (72 atoms): 481 s on 16 vCPUs (AMD EPYC).", "r²SCAN relaxation in our DFT code (72 atoms): 74 s on 16 vCPUs (AMD EPYC).", "r²SCAN single point in our DFT code (72 atoms): 259 s on 16 vCPUs (AMD EPYC)."]}